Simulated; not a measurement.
{"formula": "LiAgSnCl6", "space_group": "P-31c", "property": "relaxed structure and formation energy", "method": {"name": "r²SCAN", "program": "dft", "known_error": "On oxides and halides in our tests, it missed measured formation enthalpies by 0.07 eV per atom and volumes by 1% on average. Its competing phases and elements may have used any of our builds. Put on one zero, their energies agreed within 0.13 meV per atom in nine of ten, but about one magnetic run in fifty ended in another state."}, "notes": ["A learned potential took the relaxation's first steps, and DFT finished it. No distortion of lower symmetry was looked for, except any that an order of spins or orbitals brings, so the crystal may be unstable against one.", "The values with spin–orbit coupling rest on a further run, with no atom moved. All the others leave it out.", "The hull is built from a list of measured and predicted phases of these elements, in the same method. Most of those were relaxed by a learned potential and then loosely by DFT, which in a few left the potential's cell as it was.", "In our tests the cohesive energies of 22 transition metals missed by 0.4 eV per atom on average, and a compound carries its elements' errors in proportion.", "The formation energy is relative to bcc Li, fcc Ag, grey Sn and Cl₂ molecules.", "Our list of phases has no other structure of this formula, so none was compared.", "r²SCAN puts Cu's and Ag's filled d levels too high, so such a compound's gap is typically 1 to 2 eV too narrow, and can close."], "structure": {"cell": {"a": 6.399, "c": 11.936}, "sites": [["Li", "2c", "1/3", "2/3", 0.25], ["Ag", "2b", 0, 0, 0], ["Sn", "2d", "2/3", "1/3", 0.25], ["Cl", "12i", 0.0112, 0.359, 0.6321]], "relaxed_in": "r²SCAN", "before_relaxation": {"source": "a calculated one from the Alexandria database", "space_group": "P-31c", "cell": {"a": 6.481, "c": 12.095}, "sites": [["Li", "2c", "1/3", "2/3", 0.25], ["Ag", "2b", 0, 0, 0], ["Sn", "2d", "2/3", "1/3", 0.25], ["Cl", "12i", 0.0114, 0.3597, 0.6328]]}}, "values": {"formation_energy_eV_per_atom": -1.251, "energy_above_hull_meV_per_atom": 8, "cohesive_energy_eV_per_atom": 2.97, "band_gap_eV": 2.01, "gap_is_direct": true, "least_direct_gap_eV": 2.01, "density_g_per_cm3": 3.5, "volume_Å3_per_atom": 23.52, "magnetic_order": "none", "formation_energy_with_spin_orbit_eV_per_atom": -1.248, "band_gap_with_spin_orbit_eV": 1.99, "least_direct_gap_with_spin_orbit_eV": 1.99, "dimensions_of_bonding": 3, "is_polar": false, "nearest_neighbours_Å": {"Sn–Cl": 2.46, "Li–Cl": 2.55, "Ag–Cl": 2.76}, "neighbours": {"Li": "6 Cl at 2.55 Å [LiCl₆ octahedron, angles 83 to 92°]", "Ag": "6 Cl at 2.76 Å [AgCl₆ octahedron]", "Sn": "6 Cl at 2.46 Å [SnCl₆ octahedron]", "Cl": "1 Sn at 2.46 Å, 1 Li at 2.55 Å and 1 Ag at 2.76 Å"}, "shortest_distances_of_other_pairs_Å": {"Li–Sn": 3.69}, "lowest_mixture_of_other_formulas": [{"formula": "Ag2SnCl6", "space_group": "Pnnm", "share_of_atoms": 0.5, "formation_energy_eV_per_atom": -0.936, "structure_is_from": "OQMD"}, {"formula": "Li2SnCl6", "space_group": "P-31m", "share_of_atoms": 0.5, "formation_energy_eV_per_atom": -1.583, "structure_is_from": "our own calculations"}], "energy_above_that_mixture_meV_per_atom": 8}, "notes_on_the_results": {"notes": ["Through its 6 Cl, Li shares edges with 3 Sn, and corners with 6 Ag. Through its 6 Cl, Ag shares corners with 6 Li and 6 Sn. Through its 6 Cl, Sn shares edges with 3 Li, and corners with 6 Ag.", "The relaxed crystal is itself among the listed phases, one from Alexandria.", "No moments survive from a start with parallel spins.", "The band gap is direct, at Γ. The valence bands are as high at a point near k = (0.25, 0.25, 0.48), to within 0.01 eV. Here k is in the reciprocal axes of the conventional cell."]}, "run_times": {"relaxation_and_ground_state": ["The learned potential PET-MAD, first guess at the structure, which DFT may not use (18 atoms): 9 s on 4 vCPUs (AMD EPYC).", "r²SCAN single point, 3 runs (18 atoms): from 12 s (18 k-points) to 31 s (32 k-points, spin-polarised) on 4 vCPUs (Intel Xeon), summing to 70 s.", "r²SCAN relaxation (18 atoms, 32 k-points, 4 steps): 28 s on 4 vCPUs (Intel Xeon).", "r²SCAN single point with band energies, 2 runs (18 atoms, 32 k-points): 12 s (bands at 33 k-points) and 16 s (bands at 39 k-points) on 16 vCPUs (Intel Xeon).", "r²SCAN single point with band energies (18 atoms, 32 k-points, bands at 12 k-points): 23 s on 4 vCPUs (Intel Xeon).", "r²SCAN+SOC single point with band energies (18 atoms, 18 k-points, bands at 9 k-points): 15 s on 16 vCPUs (Intel Xeon).", "Together these used 20 vCPU-minutes."]}}